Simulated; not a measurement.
{"formula": "Bi2VSe4", "space_group": "C2/m", "property": "a calculation that gave no result", "of": {"calculation": "magnetocrystalline anisotropy", "settings": {"functional": "r2SCAN", "self-consistent": false}}, "method": {"name": "magnetocrystalline anisotropy, for the crystal as relaxed in r²SCAN+rVV10", "program": "dft"}, "notes": ["The remaining notes are on the crystal's structure and ground state.", "The ground state's two gaps alone don't show whether spin–orbit coupling has inverted the bands.", "Without spin–orbit coupling, the gap in r²SCAN+rVV10 of a compound of Pb, Bi or Po can be far wider than the real one, as it is in PbTe and Bi₂Te₃.", "With spin–orbit coupling a gap in r²SCAN+rVV10 is usually too narrow, unless the bands are inverted, so it needn't be nearer the real one than the gap without.", "r²SCAN+rVV10 can choose the wrong magnetic order, or give one to a crystal that really has none."], "caution": "The crystal's structure or ground state is in some doubt; see the notes after the results.", "structure": {"cell": {"a": 13.018, "b": 4.021, "c": 15.328, "beta": 114.78}, "sites": [["Bi", "4i", 0.152, 0, 0.371], ["Bi", "4i", 0.209, 0, 0.8574], ["V", "2a", 0, 0, 0], ["V", "2d", 0, 0.5, 0.5], ["Se", "4i", 0.1496, 0, 0.5535], ["Se", "4i", 0.1593, 0, 0.1739], ["Se", "4i", 0.3872, 0, 0.0377], ["Se", "4i", 0.4873, 0, 0.3213]], "relaxed_in": "r²SCAN+rVV10", "starting_structure": "a guess, made by putting other elements into another crystal's structure, and relaxing or resizing it with learned potentials"}, "ground_state": {"method": "r²SCAN+rVV10", "program": "dft", "energy_above_hull_meV_per_atom": 39, "magnetic_order": "ferromagnetic", "kind_of_order_is_decided_in_this_method": false}, "notes_on_the_results": {"notes": ["The anisotropy is not settled, since second variation comes out unstable, and self-consistent runs alone aren't made for an order of so low a symmetry. The finest k-mesh has 54 points, with a smearing of 0.05 eV. An unstable response may be the method's fault, or the calculated collinear order may be no minimum.", "The remaining notes are on the crystal's structure and ground state.", "The magnetic order is undecided, since the lowest states are too close to rank with confidence.", "The gap depends on the order: in r²SCAN+rVV10 and on the same k-points, another state, with opposed spins and no net moment, has a gap that is 0.06 eV wider."]}, "run_times": {"this_calculation": ["r²SCAN single point with force-theorem magnetic anisotropy, stopped by an error, 3 runs (14 atoms, 54 k-points, spin-polarised): 63 to 98 s each on 16 vCPUs (AMD EPYC), summing to 3.8 min.", "r²SCAN single point (14 atoms, 54 k-points, spin-polarised): 29 s on 16 vCPUs (AMD EPYC).", "pymatgen, Ewald sums of magnetic dipoles: 1 s on 4 vCPUs (AMD EPYC).", "Together these used 68 vCPU-minutes."]}}